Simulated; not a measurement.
{"formula": "Zr4Ir2N", "space_group": "Fd-3m", "property": "surface energy and work function", "of": {"face": "(1 1 1)", "terminations": ["Zr3N, with Ir at 1.06 Å beneath it as cut", "Ir, with 3 Zr at 0.31 Å beneath it as cut"]}, "method": {"name": "r²SCAN on a slab", "program": "dft", "known_error": "In our r²SCAN tests, work functions were 0.2 eV too low on average and up to 0.7 (37 faces of 16 crystals), and five elements' mean surface energies within 21% of measurement; compounds' are untested."}, "notes": ["The surface stress is rough: in our test on one face of a metal, it went from 0.8 to 1.9 N/m with the mesh and the thickness.", "The cut breaks 22.4 Zr–Ir (2.75 to 3.22 Å), 22.4 Zr–Zr (3.24 to 3.32 Å), 9.0 Ir–Ir (3.19 Å) and 4.5 Zr–N (2.31 Å) bonds per nm², for the two new faces together.", "The slab's two sides differ, so its energy and stress are their means, and any pair of numbers is in the order of the terminations.", "The slab is bare and stoichiometric. A learned potential (PET-OMat) chose its cut and starting positions, from which r²SCAN relaxed it, with its middle held. A reconstruction may have been missed, and no other thickness was tried.", "The values leave out spin–orbit coupling."], "structure": {"origin_choice": 2, "cell": {"a": 12.423}, "sites": [["Zr", "16c", 0, 0, 0], ["Zr", "48f", 0.4414, 0.125, 0.125], ["Ir", "32e", 0.2159, 0.2159, 0.2159], ["N", "16d", 0.5, 0.5, 0.5]], "relaxed_in": "r²SCAN", "starting_structure": "a calculated one from the Materials Project", "slab": {"atoms": 56, "thickness_A": 14.3, "surface_cell": {"a": 8.78, "b": 8.78, "gamma": 120.0}}}, "values": {"mean_surface_energy_J_per_m2": 2.06, "work_function_eV": [2.82, 3.72], "mean_tensile_surface_stress_averaged_over_directions_N_per_m": 2.2, "outer_atoms_move_out_from_slab_middle_A": [{"Zr": -0.11, "N": -0.46}, {"Ir": -0.21}]}, "ground_state": {"method": "r²SCAN", "program": "dft", "energy_above_hull_meV_per_atom": 0, "magnetic_order": "none"}, "run_times": {"this_property": ["The learned potential PET-OMat, first guess at the structure, which DFT may not use (28 atoms): 14 s on 4 vCPUs (AMD EPYC).", "The learned potential PET-OMat, screening and relaxations of candidate slabs, 4 runs: from 80 s (at most 112 atoms, 1 face) to 2.8 min (at most 112 atoms, 6 faces) on 16 vCPUs, summing to 9.2 min.", "r²SCAN relaxation in a fixed cell, 2 runs (cell with vacuum, 7 steps): 73 s (56 atoms, 25 k-points) and 3.0 min (84 atoms, 15 k-points) on 16 vCPUs (AMD EPYC).", "r²SCAN relaxation in a fixed cell (56 atoms, 25 k-points, cell with vacuum, 8 steps): 9 s on one H100 GPU.", "r²SCAN single point, 4 runs: from 3.1 min (28 atoms, 539 k-points) to 5.0 min (28 atoms, 525 k-points) on 4 vCPUs, summing to 15 min.", "r²SCAN single point, 2 runs (cell with vacuum): 2.7 min (84 atoms, 35 k-points) and 2.8 min (56 atoms, 49 k-points) on 16 vCPUs (AMD EPYC).", "r²SCAN relaxation in a fixed cell (56 atoms, 25 k-points, cell with vacuum, 7 steps): 2.1 min on 16 vCPUs (AMD EPYC).", "r²SCAN relaxation in a fixed cell (56 atoms, 25 k-points, cell with vacuum, 9 steps): 7 s on one H100 GPU.", "r²SCAN single point, 2 runs (56 atoms, 49 k-points, cell with vacuum): 66 to 91 s each on 16 vCPUs (AMD EPYC).", "Together these used 7.3 vCPU-hours and 17 s of an H100.", "These runs were for 5 cuts of its faces together."]}}